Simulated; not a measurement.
{"formula": "AgBr3", "space_group": "R-3m", "property": "refractive index and optical absorption", "method": {"name": "r²SCAN+rVV10 by independent particles, moved to HSE06's gap, without excitons, local fields, phonons or spin–orbit coupling", "program": "dft", "known_error": "In our tests on 54 crystals with direct gaps over 1.2 eV, it missed the refractive index measured below the gap by 3% on average, while Abbe numbers were about a quarter too high, and absorption near the edge was often only half the measured."}, "notes": ["The onsets share the error of HSE06's gap. In our tests on 80 compounds of Cu or Ag, HSE06 missed the measured gap by 0.35 eV on average, and was usually too narrow.", "Coordinates of k are in the reciprocal axes of the conventional cell."], "caution": "Some of these results are doubtful; see the notes after them.", "structure": {"cell": {"a": 4.139, "c": 24.387}, "sites": [["Ag", "3a", 0, 0, 0], ["Br", "3b", 0, 0, 0.5], ["Br", "6c", 0, 0, 0.3948]], "relaxed_in": "r²SCAN+rVV10", "starting_structure": "a calculated one from the Open Quantum Materials Database"}, "values": {"refractive_index_at_long_wavelengths": 2.55, "electronic_permittivity": 6.49, "refractive_index_at_589_nm": 3.14, "refractive_index_at_589_nm_by_polarisation": {"across c": 2.04, "along c": 4.62}, "birefringence_at_long_wavelengths": 1.537, "birefringence_at_589_nm": 2.584, "abbe_number": null, "onset_of_direct_absorption_at_1_per_μm_eV": 1.72, "onset_above_band_gap_eV": 0.63, "onset_of_direct_absorption_at_10_per_μm_eV": 2.49, "direct_absorption_at_589_nm_per_μm": 2.6, "efficiency_of_an_ideal_solar_cell_0.5_μm_thick_by_direct_absorption_percent": 19.6}, "ground_state": {"method": "r²SCAN+rVV10", "program": "dft", "energy_above_hull_meV_per_atom": 42, "magnetic_order": "none"}, "notes_on_the_results": {"notes": ["Every transition is moved up by 0.76 eV, which makes the least direct gap 1.09 eV, as in HSE06. That is also its band gap.", "The transition across r²SCAN+rVV10's least direct gap, at the zone-boundary point k = (0, 0, 1.5), is forbidden or nearly so: its Kane energy 2|p|²/m is under 0.01 eV. The first transition at that point whose mean Kane energy is 1 eV or more lies 1.95 eV higher.", "Direct absorption that is under 1 per μm, but can still matter in a thick piece, begins at the least direct gap of 1.09 eV.", "Some polarisation reaches 1 per μm at 1.52 eV, and at 1.81 eV all of them do, a spread of 0.28 eV. By axis, it is first reached at 1.52 eV across c and 1.81 eV along c.", "Up to 8 eV, the mean ε₂, smoothed by 0.1 eV, has peaks of 13 at 2.8 eV, 1.8 at 5.9 eV and 3.5 at 7.8 eV.", "Light of 589 nm lies above the direct gap, so the index there is the real part of a complex one, which we haven't tested and which can change fast with the wavelength. The mean index rises by 1.0557 from 656 to 486 nm, for an Abbe number of 2.0, which doesn't count, since the crystal absorbs at or near those wavelengths.", "Sunlight (AM1.5G) offers 44.3 mA/cm² above the band gap of 1.09 eV, of which a film 500 nm thick on a mirror, with no reflection at its front, absorbs 27.1. With only the radiative loss of a perfect absorber with that gap, a film's efficiency would be 19.6%. That is as uncertain as the absorption near the edge.", "The shift exceeds the gap that it corrects, so the strength of the absorption near the edge is uncertain. Local fields, which are strong in a molecule or a molecular ion, would lower the index most along its bonds, and can halve the birefringence.", "Spin–orbit coupling, which is left out, narrows the least direct gap by 0.13 eV, and may move the onsets by as much.", "The remaining notes are on the crystal's structure and ground state.", "Learned potentials relaxed some other structures of this formula and put them higher, and DFT didn't calculate them, so one may still be lower.", "In r²SCAN+rVV10, a gap as narrow as this crystal's is often half the real one, or less."]}, "run_times": {"this_property": ["HSE06 single point with band energies (4 atoms, 196 k-points, bands at 2 k-points): 9 s on 16 vCPUs (AMD EPYC).", "r²SCAN+rVV10 single point with independent-particle optics (4 atoms, 338 k-points, 169-point k-mesh for the optics, 42 bands, k·p interpolation between the k-points): 27 s on 4 vCPUs (Intel Xeon).", "r²SCAN+rVV10 single point with independent-particle optics (4 atoms, 338 k-points, 1 k-point for the optics, 6 empty bands): 14 s on 4 vCPUs (AMD EPYC).", "Together these used 5.1 vCPU-minutes."]}}